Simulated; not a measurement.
{"defect": "one of the stack's own Si–Si bonds", "passivant": "H and OH", "place": "1.6 Å into the Si₀.₇₅Ge₀.₂₅ from interface 1, strained Si₀.₇₅Ge₀.₂₅(001) under SiO₂", "stack": "SiO₂ on strained Si₀.₇₅Ge₀.₂₅(001)", "series": ["the passivants of one bond (at Si89–Si104, one of the stack's own Si–Si bonds) in a stack of SiO₂ on strained Si₀.₇₅Ge₀.₂₅(001), by the passivant"], "model": "The clean cell has 208 atoms and is 10.9 × 10.9 Å in the plane. It repeats 18 Å of Si₀.₇₅Ge₀.₂₅ and 12 Å of amorphous SiO₂, with no vacuum. In the plane the Si₀.₇₅Ge₀.₂₅ has r²SCAN's lattice constant of Si (a = 5.444 Å). The alloy is ordered, but its atoms that bond to the film's anions are all Si, and so are those that bear H. Its band edges are those of a 16-atom cell of another order, which in r²SCAN lay within 0.06 eV (about 10% of the gap) of the mean of six random 64-atom ones. The film is one small, fully bonded network of about 2.2 g/cm³, which stands in for the glass. The channel's atoms with one, two and three bonds to O number 2, 5 and 2 at interface 1, and 2, 5 and 0 at interface 2. The cell has the bonds of a model of SiO₂ on Si(001). That is one of 48 networks that were annealed by switching bonds under a model of springs, with six H atoms on chosen sorts of site. The learned potential PET-MAD relaxed the lowest, and r²SCAN chose among eight for a low energy, a clean gap, a small field in the channel and a usual density. The cell was aged until 47 anneals and pushes with PET-MAD proposed nothing that r²SCAN put 0.01 eV lower. r²SCAN then relaxed its atoms and its period. A real interface has many local structures, and this is only one. The disorder of so small a cell leaves a built-in field of about 0.5 V/nm in the film, in HSE06, which shifts its levels with depth. The alloy's order has two planes of pure Si and two of half Ge in turn, which a trend with depth will follow. The three planes beside interface 2 have no Ge.", "method": "Plane-wave PAW DFT in our DFT code, with waves that fade out about a cutoff of 510 eV and end at 561, the one k-point (¼, ¼, ¼) and 0.01 eV of Gaussian smearing. The meta-GGA r²SCAN and the screened hybrid HSE06 each relaxed all the atoms, at a fixed lattice. The learned potential PET-MAD, which knows no charge, relaxed 44 starts of the bare defect and 62 with the passivant, and proposed their forms. Rough neutral single points, and then the relaxed states' orbitals, suggested which charges could be stable with the Fermi level between about -1.6 and 2.5 eV on HSE06's scale below. No charge past ±4 was tried, nor past ±2 in a cell that differs from the clean one only by an O atom or an added H. r²SCAN relaxed the likeliest forms, and any that were built by rule, with the charge +2, +1 or 0 when bare and +2, +1 or 0 with the passivant. In each charge that the bare defect or the passivated one held, it also relaxed any new form among the lowest two that another learned potential found from those forms and 32 or more distortions. For the bare and the passivated defect that search had two rounds, whose starts and forms are counted together, repeats included. The second had more and other distortions, and handed up to twice as many forms to r²SCAN. HSE06 relaxed the lowest of them, and further starts. Each charge's lowest state was then solved again with a free spin and a search for lower electronic states. A charge counts only if it stays at the defect, and its periodic images are removed by this study's own solution of Komsa and Pasquarello's model for layered dielectrics. The single points are only of the charges that HSE06 holds. So small a cell can't show a shallow level. A layer's band edges are calculated apart, in the same functional on a k-mesh, and lined up by the potential at its inner atoms. They are the bulk material's, and lack a thin layer's confinement, though a monolayer's are those of the lone sheet. A crystal's have r²SCAN's shift from spin–orbit coupling, which nothing else has, and a glass's lie in the tails of its bands. No energy has vibrations or temperature.", "known_errors": "Against 10 measured activation energies of H₂'s reaction with dangling bonds and of the H's loss, with zero-point terms, HSE06 was 0.35 eV off on average (16% of their size). That missed our marks, but beat predicting no change between like cases. The others' mean misses were: HISS 0.36 eV (17%), r²SCAN 0.39 eV (18%). At the Si and Ge of a channel, its barriers counted from H₂ in the gas were on average 0.33 eV too low (21%), and its energies to free an H atom 0.48 eV too high (18%). Some of the measured barriers count from H₂ dissolved in the oxide, which could move that first error by 0.1 eV (6%) either way. Those are all in Si, SiGe, SiC or SiO₂, and no other material's, passivant's or step's energy was checked. r²SCAN's anharmonic X–H stretches were on average 2.6% from 12 measured ones, some of them on free surfaces. That failed our check, as it did no better between like cases than predicting no change. Against 10 measured levels of dangling bonds at Si and SiC under SiO₂, HSE06 was 0.58 eV off on average (28% of the gap). That failed our check, as it did no better between like cases than predicting no change. On Si its +1/0 levels were on average 0.31 eV too low (28%), and its 0/−1 levels 0.13 eV too high (12%). On SiC those of a C adatom over a second-layer C, which may not be the measured centre, were 2.01 eV too high (62%). Against 46 measured levels of main-group defects in bulk crystals, placed in the middle of such stacks' channels, HSE06 gave a value for 43, and was 0.13 eV off on average (7% of the gap). That missed our marks, but beat predicting no change between like cases. Against 24 measured levels of transition metals placed likewise, HSE06 was 0.18 eV off on average (13% of the gap). That passed our check. Against 9 measured levels in insulators, which are less surely assigned, HSE06 gave a value for 7, and was 0.54 eV off on average (8% of the insulator's calculated gap), mostly too low. That missed our marks, but beat predicting no change between like cases. Against 36 measured valence offsets at insulators, HSE06 was 0.73 eV off on average (36% of their size), mostly too low. That missed our marks, but beat predicting no change between like cases. HSE06's isotropic hyperfine couplings were a median of 22% from 9 measured ones. That missed our marks, but beat predicting no change between like cases. A 4×4 k-mesh moved r²SCAN's formation energies of seven defects by up to 0.03 eV (about 1%) in a stack on Si that is 12 Å wide, and a Si vacancy's by 0.18 eV (about 5%) in one of 11 Å. The search for forms had one round unless the method says two, and it can miss a lower one, above all in a glass. After one round, a harder search put some charge over 0.1 eV lower in r²SCAN in 18 of 70 random defects, by 0.55 eV on average (19% of those formation energies) and up to 1.3. After two, a third round did so in 8 of 50 others, by 0.47 eV on average (23% of those formation energies) and up to 1.0. A state with fewer than two unpaired electrons had our DFT code's light search for lower electronic states, and its standard one lowered none of 180 such states. In 139 defects, VASP's r²SCAN levels on the same structures differed by 0.02 eV on average (0.8% of the first layer's HSE06 gap). In 73 cases drawn at random, a wider search from another seed found a passivated form over 0.1 eV lower in r²SCAN for 21, by up to 3.44 eV (74% of its binding energy). In 69 cases, VASP's r²SCAN binding energy on the same structures differed by 0.03 eV on average (0.5%).", "notes": ["In each charge the search preferred forms in which each group stays whole. One with other bonds can be lower.", "At a level outside the gap of Si₀.₇₅Ge₀.₂₅, one of the two charges would in time give its carrier to those bands. It stays at the defect here, since this thin cell's gap is wider or its own atoms hold it.", "With the passivant: In charge +2 it lies 0.4 Å into the Si₀.₇₅Ge₀.₂₅ from interface 1, strained Si₀.₇₅Ge₀.₂₅(001) under SiO₂.", "With the passivant: In charge +1 it lies 0.1 Å into the Si₀.₇₅Ge₀.₂₅ from interface 1, strained Si₀.₇₅Ge₀.₂₅(001) under SiO₂.", "With the passivant: In charge 0 it lies 0.5 Å into the Si₀.₇₅Ge₀.₂₅ from interface 1, strained Si₀.₇₅Ge₀.₂₅(001) under SiO₂."], "conventions": "Edges, levels and orbitals count from each functional's own valence edge of Si₀.₇₅Ge₀.₂₅, where that layer comes nearest to the bare defect. A built-in field makes that edge vary with depth, which moves any energy that changes the charge. A binding energy is what it takes to remove the passivant, and a reaction energy is negative where passivation gives energy off. An energy at an edge or at mid-gap has the Fermi level there in Si₀.₇₅Ge₀.₂₅, and each defect in its lowest held charge. Atoms keep their numbers in the clean stack, added ones follow those, and z runs across the layers. Each near atom is at its periodic image nearest the defect, so a bond may cross the cell's edge. An IAO charge is an atom's charge in our DFT code's intrinsic atomic orbitals.", "band_edges_eV": {"HSE06": {"Si₀.₇₅Ge₀.₂₅": {"valence": 0.0, "conduction": 0.91}, "amorphous SiO₂": {"valence": -3.74, "conduction": 3.73}}, "HISS": {"Si₀.₇₅Ge₀.₂₅": {"valence": 0.0, "conduction": 1.17}, "amorphous SiO₂": {"valence": -4.26, "conduction": 4.28}}, "TASK": {"Si₀.₇₅Ge₀.₂₅": {"valence": 0.0, "conduction": 0.84}, "amorphous SiO₂": {"valence": -3.56, "conduction": 4.93}}, "r²SCAN": {"Si₀.₇₅Ge₀.₂₅": {"valence": 0.0, "conduction": 0.57}, "amorphous SiO₂": {"valence": -3.14, "conduction": 3.22}}, "G₀W₀ from HSE06, in the bulk crystal, on HSE06's scale, with no like correction to the defect's levels": {"known_error": "G₀W₀'s edges aren't shown to be better than the hybrids'. It has no vertex terms or vibrations, its gap of Si is 1.41 eV, or 26% over the 1.12 measured at room temperature, and a start from r²SCAN made seven crystals' gaps 6 to 15% narrower.", "Si₀.₇₅Ge₀.₂₅": {"valence": -0.55, "conduction": 0.63}}}, "binding_energy_eV": {"against a free H atom and a free OH radical": {"with both in charge +2": {"HSE06": 6.09, "HISS": 6.27, "r²SCAN": 6.36}, "with both in charge +1": {"HSE06": 5.81, "HISS": 6.02, "r²SCAN": 6.16}, "with both in charge 0": {"HSE06": 5.3, "HISS": 5.46, "r²SCAN": 5.6}, "at the valence edge": {"HSE06": 5.3, "HISS": 5.46, "r²SCAN": 5.6}, "at mid-gap": {"HSE06": 5.3, "HISS": 5.46, "r²SCAN": 5.6}, "at the conduction edge": {"HSE06": 5.3, "HISS": 5.46, "r²SCAN": 5.6}}}, "reaction_energy_at_mid-gap_eV": {"exchanging atoms with H₂ molecules and O₂ molecules": {"HSE06": -2.65, "HISS": -2.97, "r²SCAN": -2.81}, "from H₂O": {"HSE06": -0.03, "HISS": -0.21, "r²SCAN": -0.33}}, "effect on the gap of Si₀.₇₅Ge₀.₂₅": {"bare, it is neutral across the gap; with the passivant, it is neutral across the gap": ["HSE06", "HISS", "TASK", "r²SCAN"]}, "lowest_held_charges_as_the_Fermi_level_rises_through_that_gap": {"bare": {"HSE06": ["0"], "HISS": ["0"], "TASK": ["0"], "r²SCAN": ["0"]}, "passivated": {"HSE06": ["0"], "HISS": ["0"], "TASK": ["0"], "r²SCAN": ["0"]}}, "charge_transition_levels_eV": {"bare": {"+2/+1, which are never the lowest together in HSE06": {"HSE06": -0.3, "HISS": -0.19, "TASK": -0.76, "r²SCAN": -0.55}, "+2/0": {"HSE06": -0.71, "HISS": -0.61, "TASK": -1.23, "r²SCAN": -0.93}, "+1/0, which are never the lowest together in HSE06": {"HSE06": -1.12, "HISS": -1.02, "TASK": -1.71, "r²SCAN": -1.32}}, "passivated": {"+2/+1, which are never the lowest together in HSE06": {"HSE06": -0.02, "HISS": 0.06, "TASK": -0.67, "r²SCAN": -0.35}, "+2/0": {"HSE06": -0.32, "HISS": -0.2, "TASK": -0.57, "r²SCAN": -0.55}, "+1/0, which are never the lowest together in HSE06": {"HSE06": -0.61, "HISS": -0.46, "TASK": -0.48, "r²SCAN": -0.75}}}, "agreement_of_the_functionals": {"spread_of_the_binding_energy_at_mid-gap": "0.30 eV, or 6% of HSE06's binding energy", "all_give_the_reaction_with_the_elements_one_sign": true}, "bare_at_mid-gap_in_HSE06": [{"charge": "0", "net_spin_moment_mu_B": 0, "atoms": [{"atom": "Si89", "bonds_angstrom": {"O107": 1.637, "Si83": 2.313, "Si104": 2.333, "Si86": 2.338}, "bond_angles_degrees": [101.9, 103.6, 106.2, 111.6, 112.7, 119.8], "iao_charge": 0.47, "iao_charge_in_the_clean_stack": 0.47}, {"atom": "Si104", "bonds_angstrom": {"O196": 1.64, "O144": 1.649, "Si96": 2.308, "Si89": 2.333}, "bond_angles_degrees": [104.4, 107.1, 107.2, 108.5, 109.8, 119.6], "iao_charge": 1.03, "iao_charge_in_the_clean_stack": 1.03}], "distances_across_the_defect_angstrom": {"Si89–Si104": 2.33}, "largest_move_of_a_host_atom_angstrom": {"within 5 Å": 0.0, "beyond": 0.01}, "included_correction_for_periodic_images_eV": 0.0}], "passivated_in_HSE06": [{"charge": "+2", "net_spin_moment_mu_B": 0, "atoms": [{"atom": "H209", "bonds_angstrom": {"Si104": 1.574, "Si89": 1.647}, "bond_angles_degrees": [136.2], "iao_charge": -0.17}, {"atom": "O210", "bonds_angstrom": {"H211": 0.987, "Si125": 1.677, "Ge103": 2.094}, "bond_angles_degrees": [97.0, 112.4, 144.1], "iao_charge": -0.76}, {"atom": "H211", "bonds_angstrom": {"O210": 0.987}, "iao_charge": 0.39}, {"atom": "Si89", "bonds_angstrom": {"O107": 1.606, "H209": 1.647, "Si83": 2.288, "Si86": 2.304}, "bond_angles_degrees": [88.9, 104.2, 107.4, 110.5, 118.9, 122.0], "iao_charge": 0.76, "iao_charge_in_the_clean_stack": 0.47}, {"atom": "Si104", "bonds_angstrom": {"H209": 1.574, "O196": 1.606, "O144": 1.609, "Si96": 2.282}, "bond_angles_degrees": [99.0, 105.1, 106.4, 113.8, 113.8, 116.4], "iao_charge": 1.28, "iao_charge_in_the_clean_stack": 1.03}, {"atom": "Ge103", "bonds_angstrom": {"O210": 2.094, "Si96": 2.37, "Ge95": 2.434, "Si105": 2.447}, "bond_angles_degrees": [78.1, 100.0, 112.9, 118.0, 119.5, 128.0], "iao_charge": 0.23, "iao_charge_in_the_clean_stack": -0.24}, {"atom": "Si125", "bonds_angstrom": {"O201": 1.594, "O191": 1.613, "O152": 1.614, "O210": 1.677}, "bond_angles_degrees": [101.2, 102.3, 108.1, 111.0, 112.6, 120.7], "iao_charge": 1.85, "iao_charge_in_the_clean_stack": 1.51}], "distances_across_the_defect_angstrom": {"Si89–Si104": 2.99}, "new_bonds_angstrom": {"Si89–H209": 1.65, "Ge103–O210": 2.09, "Si104–H209": 1.57, "Si125–O210": 1.68, "O210–H211": 0.99}, "broken_bonds_angstrom": {"Si89–Si104": 2.99, "Ge103–Si125": 3.59}, "largest_move_of_a_host_atom_angstrom": {"within 5 Å": 0.67, "beyond": 0.22}, "included_correction_for_periodic_images_eV": 0.21}, {"charge": "+1", "net_spin_moment_mu_B": 1, "atoms": [{"atom": "H209", "bonds_angstrom": {"Si104": 1.594, "Si89": 1.619}, "bond_angles_degrees": [138.9], "iao_charge": -0.18}, {"atom": "O210", "bonds_angstrom": {"H211": 0.962, "Si125": 1.644}, "bond_angles_degrees": [113.6], "iao_charge": -0.84}, {"atom": "H211", "bonds_angstrom": {"O210": 0.962}, "iao_charge": 0.41}, {"atom": "Si89", "bonds_angstrom": {"O107": 1.606, "H209": 1.619, "Si83": 2.291, "Si86": 2.307}, "bond_angles_degrees": [90.9, 104.1, 106.8, 110.9, 118.9, 121.2], "iao_charge": 0.77, "iao_charge_in_the_clean_stack": 0.47}, {"atom": "Si104", "bonds_angstrom": {"H209": 1.594, "O196": 1.614, "O144": 1.617, "Si96": 2.293}, "bond_angles_degrees": [97.4, 102.6, 105.1, 113.7, 115.7, 118.4], "iao_charge": 1.28, "iao_charge_in_the_clean_stack": 1.03}, {"atom": "Ge103", "bonds_angstrom": {"Si96": 2.342, "Ge95": 2.395, "Si105": 2.417}, "bond_angles_degrees": [101.5, 114.7, 119.6], "iao_charge": -0.12, "iao_charge_in_the_clean_stack": -0.24}, {"atom": "Si125", "bonds_angstrom": {"O201": 1.61, "O152": 1.63, "O191": 1.632, "O210": 1.644}, "bond_angles_degrees": [103.5, 105.5, 109.7, 111.1, 112.1, 114.5], "iao_charge": 1.82, "iao_charge_in_the_clean_stack": 1.51}], "distances_across_the_defect_angstrom": {"Si89–Si104": 3.01}, "new_bonds_angstrom": {"Si89–H209": 1.62, "Si104–H209": 1.59, "Si125–O210": 1.64, "O210–H211": 0.96}, "broken_bonds_angstrom": {"Si89–Si104": 3.01, "Ge103–Si125": 3.48}, "largest_move_of_a_host_atom_angstrom": {"within 5 Å": 1.05, "beyond": 0.53}, "hirshfeld_spins": {"Ge103": 0.51}, "hyperfine_couplings_MHz": [{"atom": "Ge103", "isotope": "Ge-73", "isotropic": -129.4, "principal_values": [-185.2, -102.0, -101.1]}, {"atom": "Si87", "isotope": "Si-29", "isotropic": -33.2, "principal_values": [-41.4, -29.9, -28.5]}, {"atom": "Si84", "isotope": "Si-29", "isotropic": -29.0, "principal_values": [-40.7, -23.6, -22.7]}, {"atom": "O210", "isotope": "O-17", "isotropic": -26.3, "principal_values": [-31.4, -23.7, -23.7]}], "included_correction_for_periodic_images_eV": 0.04}, {"charge": "0", "net_spin_moment_mu_B": 0, "atoms": [{"atom": "H209", "bonds_angstrom": {"Si89": 1.489}, "iao_charge": -0.15}, {"atom": "O210", "bonds_angstrom": {"H211": 0.969, "Si104": 1.639}, "bond_angles_degrees": [116.3], "iao_charge": -0.84}, {"atom": "H211", "bonds_angstrom": {"O210": 0.969}, "iao_charge": 0.38}, {"atom": "Si89", "bonds_angstrom": {"H209": 1.489, "O107": 1.621, "Si83": 2.288, "Si86": 2.304}, "bond_angles_degrees": [99.3, 101.3, 106.9, 112.0, 114.9, 119.6], "iao_charge": 0.67, "iao_charge_in_the_clean_stack": 0.47}, {"atom": "Si104", "bonds_angstrom": {"O196": 1.636, "O210": 1.639, "O144": 1.64, "Si96": 2.32}, "bond_angles_degrees": [96.6, 104.5, 106.3, 110.7, 114.2, 124.0], "iao_charge": 1.43, "iao_charge_in_the_clean_stack": 1.03}], "distances_across_the_defect_angstrom": {"Si89–Si104": 3.4}, "new_bonds_angstrom": {"Si89–H209": 1.49, "Si104–O210": 1.64, "O210–H211": 0.97}, "broken_bonds_angstrom": {"Si89–Si104": 3.4}, "largest_move_of_a_host_atom_angstrom": {"within 5 Å": 0.98, "beyond": 0.5}, "included_correction_for_periodic_images_eV": 0.0, "near_atoms_angstrom": {"Si104": [-0.13, -0.24, 0.33], "O144": [-0.49, 1.35, 0.13], "O196": [1.36, -0.8, 0.71], "O210": [-0.84, -0.65, 1.75], "H209": [0.8, 0.01, -1.92], "Si96": [-0.85, -1.48, -1.49], "H211": [-1.66, -0.18, 1.97], "O107": [2.25, 1.59, -0.65], "Si101": [-1.66, 2.41, -0.33], "Si89": [1.83, 1.06, -2.12], "Si131": [1.67, -2.08, 1.69], "Ge103": [-2.29, -2.61, 0.06], "Si87": [-2.09, -0.13, -2.98], "O191": [0.51, -3.23, 1.65], "O174": [-3.29, 0.16, 2.06], "Si97": [2.49, 3.04, 0.02], "Si88": [0.63, -2.81, -2.86], "Si105": [-3.87, -1.16, 1.19], "Si125": [-1.06, -3.63, 1.92], "Si86": [0.64, 2.64, -3.3], "O179": [0.33, 0.0, 4.53], "Si83": [3.43, -0.18, -3.19], "O169": [-2.02, 1.08, 4.12], "Si75": [1.94, -1.51, -4.39], "Si135": [-3.49, 0.7, 3.6]}}], "hydrogen's_vibrations_in_r²SCAN": {"charge": "0", "stretches_with_only_that_bond's_atoms_moving_per_cm": [{"bond": "Si89–H209", "length_angstrom": 1.488, "with_H": {"harmonic": 2128, "anharmonic_fundamental": 2040}, "with_D": {"harmonic": 1531, "anharmonic_fundamental": 1485}}, {"bond": "O210–H211", "length_angstrom": 0.972, "with_H": {"harmonic": 3522, "anharmonic_fundamental": 3253}, "with_D": {"harmonic": 2564, "anharmonic_fundamental": 2422}}]}, "higher_forms_with_the_passivant": {"charge +2": {"r²SCAN": [{"eV_higher": 0.08, "net_spin_moment_mu_B": 0, "new_bonds_angstrom": {"Si89–H209": 1.68, "Ge103–O210": 2.22, "Si104–H209": 1.57, "Si125–O210": 1.68, "O210–H211": 0.97}, "broken_bonds_angstrom": {"Si89–Si104": 3.01, "Ge103–Si125": 3.6}}, {"eV_higher": 0.91, "net_spin_moment_mu_B": 0, "new_bonds_angstrom": {"Si89–H209": 1.69, "Si96–H209": 1.8, "Si104–O173": 1.81, "Si104–O210": 1.6, "O210–H211": 0.99}, "broken_bonds_angstrom": {"Si89–Si104": 4.03, "Si96–Si104": 3.97}}]}, "charge +1": {"r²SCAN": [{"eV_higher": 0.23, "net_spin_moment_mu_B": 1, "new_bonds_angstrom": {"Si89–H209": 1.62, "Si104–H209": 1.6, "Si125–O210": 1.63, "O210–H211": 0.97}, "broken_bonds_angstrom": {"Si89–Si104": 3.03, "Ge103–Si125": 3.59}}, {"eV_higher": 0.94, "net_spin_moment_mu_B": 1, "new_bonds_angstrom": {"Si89–Si96": 2.46, "Si104–O210": 1.64, "O107–H209": 1.0, "O210–H211": 0.98}, "broken_bonds_angstrom": {"Si89–Si104": 3.36, "Si96–Ge103": 3.3}}, {"eV_higher": 1.2, "net_spin_moment_mu_B": 1, "new_bonds_angstrom": {"Si89–H209": 1.55, "Si104–O173": 1.84, "Si104–O210": 1.59, "O210–H211": 0.99}, "broken_bonds_angstrom": {"Si89–Si104": 4.03, "Si96–Si104": 3.82}}]}, "charge 0": {"r²SCAN": [{"eV_higher": 0.17, "net_spin_moment_mu_B": 0, "new_bonds_angstrom": {"Si89–H209": 1.49, "Si104–O210": 1.66, "O210–H211": 0.97}, "broken_bonds_angstrom": {"Si89–Si104": 3.47}}, {"eV_higher": 0.64, "net_spin_moment_mu_B": 0, "new_bonds_angstrom": {"Si89–O210": 1.71, "Si104–H209": 1.5, "Si104–O210": 1.96, "O210–H211": 0.97}, "broken_bonds_angstrom": {"Si89–Si104": 3.38}}, {"eV_higher": 0.84, "net_spin_moment_mu_B": 0, "new_bonds_angstrom": {"Si89–H209": 1.59, "Si104–H209": 1.62, "Si125–O210": 1.66, "O210–H211": 0.97}, "broken_bonds_angstrom": {"Si89–Si104": 3.03, "Ge103–Si125": 3.14}}, {"eV_higher": 1.01, "net_spin_moment_mu_B": 0, "new_bonds_angstrom": {"Si96–H209": 1.5, "Si104–O210": 1.65, "O210–H211": 0.97}, "broken_bonds_angstrom": {"Si96–Si104": 3.1}}, {"eV_higher": 1.53, "net_spin_moment_mu_B": 0, "new_bonds_angstrom": {"Si89–Si96": 2.36, "Ge103–Si104": 2.52, "Si104–O210": 1.69, "O107–H209": 1.0, "O210–H211": 0.97}, "broken_bonds_angstrom": {"Si89–Si104": 3.58, "Si96–Ge103": 3.44}}]}}, "run_times": ["r²SCAN relaxation in our DFT code, 16 runs (208 atoms): 37 to 334 s each on 16 vCPUs (AMD EPYC, Intel Xeon).", "search of the defect's forms with the learned potential PET-MAD, 4 runs (208 to 211 atoms): 306 to 472 s each on 16 vCPUs (AMD EPYC).", "r²SCAN single point with a search for lower states in our DFT code, 7 runs (208 atoms): 97 to 326 s each on 16 vCPUs (AMD EPYC, Intel Xeon).", "r²SCAN rough single points on the proposed forms in our DFT code, 8 runs (208 to 211 atoms): 18 to 111 s each on 16 vCPUs (AMD EPYC, AMD EPYC 9755, Intel Xeon).", "relaxations with a learned potential, and not DFT, 12 runs (208 to 211 atoms): 3 to 14 s each on one shared H100.", "HSE06 relaxation in our DFT code, 2 runs (208 atoms): 221 to 522 s each on 16 vCPUs (AMD EPYC, Intel Xeon).", "HSE06 single point with a search for lower states in our DFT code, 4 runs (208 to 211 atoms): 30 to 34 s each on one H100.", "HSE06 relaxation in our DFT code, 3 runs (208 atoms): 15 to 25 s each on one H200.", "HSE06 single point with a search for lower states in our DFT code, 3 runs (208 atoms): 27 to 33 s each on one H200.", "HISS single point with a search for lower states in our DFT code, 4 runs (208 atoms): 42 to 58 s each on one H200.", "TASK single point with a search for lower states in our DFT code, 4 runs (208 atoms): 90 to 202 s each on 16 vCPUs (AMD EPYC, Intel Xeon).", "r²SCAN relaxation in our DFT code, 26 runs (208 to 211 atoms): 10 to 22 s each on one H100.", "r²SCAN single point with a search for lower states in our DFT code, 3 runs (211 atoms): 10 to 15 s each on one H100.", "HSE06 relaxation in our DFT code, 3 runs (211 atoms): 15 to 22 s each on one H100.", "HISS single point with a search for lower states in our DFT code, 3 runs (211 atoms): 44 to 78 s each on one H100.", "TASK single point with a search for lower states in our DFT code, 3 runs (211 atoms): 11 to 18 s each on one H100.", "r²SCAN displacements of hydrogen in our DFT code (211 atoms): 649 s on 16 vCPUs (AMD EPYC 9755)."]}